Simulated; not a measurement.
{"material": "amorphous Lu₀.₉Ti₀.₁O₁.₅₅ on GaN", "family": "amorphous insulators on GaN and silicon carbide", "design": {"channel": "GaN", "host": "Lu", "guest": "Ti", "share": 0.1, "nitrogen": 0}, "what": "one periodic stack of amorphous Lu₀.₉Ti₀.₁O₁.₅₅ and GaN(0001), with two interfaces", "formula": "Ga120Lu36Ti4H18N120O71", "method": "Quenched from the melt with the learned potential PET-MAD, and partly relaxed in r²SCAN with the channel's inner planes held. The barriers use this stack's line-up, HSE06 edges for the channel, and dielectric-dependent PBE0 edges for the vibrating glass. The channel is two mirrored halves, whose backs are capped with hydrogen and face each other across a gap.", "check_against_measurements": {"summary": "Barriers for holes were compared with 18 photoemission values from three groups, mostly of simple oxides on GaN. A change of insulator within one group's values was 0.63 eV off, against 1.03 eV for predicting no change, but among the metal oxides alone it was hardly better than predicting no change. Barriers for electrons failed the same check (1.6 eV off, no better than no change), and oxynitrides, the interface's own dipole and the other properties are unchecked.", "properties": {"barrier for holes": {"bar": "missed, with an error in a change of 0.63 eV, where 0.5 was allowed and predicting no change gives 1.03", "least_change_taken_as_resolved": "0.65 eV"}}, "failed": {"barrier for electrons": "an error in a change of 1.63 eV, against a bar of 0.50 and 1.60 for predicting no change"}}, "known_limit": "Against 12 measured cases on GaN and SiC, ten of this method's conduction edges were within about 0.8 eV, as often high as low. MgO's was about 3 eV too low, and that of an oxide of Al and Ti 1.5 eV too high. So a change in the barrier for electrons between insulators was no better than predicting none.", "caveats": ["By our own rule, a cell is partly crystallised if its cations' strongest Bragg peak is over half a perfect crystal's. Glassy ones have 0.15 to 0.4 of it, and some lie between.", "The hybrid's gaps of these glasses can miss those of real films by about 2 eV either way. Silica's is 9.9 eV against a measured 8.9 (Afanas'ev and Stesmans, 2000), and MgO's barriers on GaN are 2.3 eV for holes and 0.1 for electrons, against a measured 1.2 and 2.8 (Supardan and colleagues, 2019)."], "quench_ps": 13.8, "partly_crystallised": false, "strongest_bragg_peak_of_the_cations": 0.399, "barriers_ev": {"electrons": 1.542, "holes": 0.968}, "r2scan_gap_at_one_k_point_ev": 2.401, "largest_force_left_ev_angstrom": 0.25, "structure_from_learned_potential": {"lattice_angstrom": [[9.567, 5.524, 0.0], [-9.567, 5.524, 0.0], [0.0, 0.0, 45.098]], "sites_fractional": [["Ga", 0.9991, 0.4985, 0.622], ["Ga", 0.1679, 0.8334, 0.6224], ["Ga", 0.002, 0.0008, 0.6232], ["Ga", 0.1625, 0.3352, 0.6189], ["Ga", 0.3399, 0.671, 0.6223], ["Ga", 0.3334, 0.1648, 0.6217], ["Ga", 0.4941, 0.4976, 0.6212], ["Ga", 0.6665, 0.8363, 0.6222], ["Ga", 0.5017, 0.0017, 0.6224], ["Ga", 0.6665, 0.3444, 0.6222], ["Ga", 0.8352, 0.6714, 0.6223], ["Ga", 0.8347, 0.1689, 0.6219], ["N", 0.1686, 0.6664, 0.6089], ["N", 0.3338, 0.999, 0.608], ["N", 0.1669, 0.1675, 0.608], ["N", 0.3315, 0.5024, 0.6072], ["N", 0.5022, 0.8373, 0.6073], ["N", 0.4972, 0.333, 0.6072], ["N", 0.6643, 0.667, 0.6087], ["N", 0.8351, 0.0021, 0.6084], ["N", 0.6682, 0.1734, 0.6093], ["N", 0.8363, 0.5054, 0.6081], ["N", 0.0026, 0.8352, 0.608], ["N", 0.996, 0.3332, 0.6064], ["Ga", 0.1671, 0.6667, 0.565], ["Ga", 0.3334, 0.9996, 0.5646], ["Ga", 0.1666, 0.166, 0.5645], ["Ga", 0.3335, 0.5009, 0.564], ["Ga", 0.5003, 0.8339, 0.5644], ["Ga", 0.4996, 0.333, 0.5642], ["Ga", 0.6665, 0.6669, 0.5648], ["Ga", 0.8339, 0.0003, 0.5648], ["Ga", 0.6669, 0.1677, 0.5651], ["Ga", 0.8339, 0.5007, 0.5646], ["Ga", 0.0005, 0.8336, 0.5647], ["Ga", 0.9989, 0.3333, 0.5637], ["N", 0.0, 0.5, 0.5504], ["N", 0.1667, 0.8333, 0.5504], ["N", 0.0, 0.0, 0.5504], ["N", 0.1667, 0.3333, 0.5504], ["N", 0.3333, 0.6667, 0.5504], ["N", 0.3333, 0.1667, 0.5504], ["N", 0.5, 0.5, 0.5504], ["N", 0.6667, 0.8333, 0.5504], ["N", 0.5, 0.0, 0.5504], ["N", 0.6667, 0.3333, 0.5504], ["N", 0.8333, 0.6667, 0.5504], ["N", 0.8333, 0.1667, 0.5504], ["Ga", 0.0, 0.5, 0.507], ["Ga", 0.1667, 0.8333, 0.507], ["Ga", 0.0, 0.0, 0.507], ["Ga", 0.1667, 0.3333, 0.507], ["Ga", 0.3333, 0.6667, 0.507], ["Ga", 0.3333, 0.1667, 0.507], ["Ga", 0.5, 0.5, 0.507], ["Ga", 0.6667, 0.8333, 0.507], ["Ga", 0.5, 0.0, 0.507], ["Ga", 0.6667, 0.3333, 0.507], ["Ga", 0.8333, 0.6667, 0.507], ["Ga", 0.8333, 0.1667, 0.507], ["N", 0.1667, 0.6667, 0.4928], ["N", 0.3333, 1.0, 0.4928], ["N", 0.1667, 0.1667, 0.4928], ["N", 0.3333, 0.5, 0.4928], ["N", 0.5, 0.8333, 0.4928], ["N", 0.5, 0.3333, 0.4928], ["N", 0.6667, 0.6667, 0.4928], ["N", 0.8333, 1.0, 0.4928], ["N", 0.6667, 0.1667, 0.4928], ["N", 0.8333, 0.5, 0.4928], ["N", 0.0, 0.8333, 0.4928], ["N", 1.0, 0.3333, 0.4928], ["Ga", 0.1667, 0.6667, 0.4494], ["Ga", 0.3333, 1.0, 0.4494], ["Ga", 0.1667, 0.1667, 0.4494], ["Ga", 0.3333, 0.5, 0.4494], ["Ga", 0.5, 0.8333, 0.4494], ["Ga", 0.5, 0.3333, 0.4494], ["Ga", 0.6667, 0.6667, 0.4494], ["Ga", 0.8333, 1.0, 0.4494], ["Ga", 0.6667, 0.1667, 0.4494], ["Ga", 0.8333, 0.5, 0.4494], ["Ga", 0.0, 0.8333, 0.4494], ["Ga", 1.0, 0.3333, 0.4494], ["N", 0.0, 0.5, 0.4352], ["N", 0.1667, 0.8333, 0.4352], ["N", 0.0, 0.0, 0.4352], ["N", 0.1667, 0.3333, 0.4352], ["N", 0.3333, 0.6667, 0.4352], ["N", 0.3333, 0.1667, 0.4352], ["N", 0.5, 0.5, 0.4352], ["N", 0.6667, 0.8333, 0.4352], ["N", 0.5, 0.0, 0.4352], ["N", 0.6667, 0.3333, 0.4352], ["N", 0.8333, 0.6667, 0.4352], ["N", 0.8333, 0.1667, 0.4352], ["Ga", 0.0, 0.5, 0.3918], ["Ga", 0.1667, 0.8333, 0.3918], ["Ga", 0.0, 0.0, 0.3918], ["Ga", 0.1667, 0.3333, 0.3918], ["Ga", 0.3333, 0.6667, 0.3918], ["Ga", 0.3333, 0.1667, 0.3918], ["Ga", 0.5, 0.5, 0.3918], ["Ga", 0.6667, 0.8333, 0.3918], ["Ga", 0.5, 0.0, 0.3918], ["Ga", 0.6667, 0.3333, 0.3918], ["Ga", 0.8333, 0.6667, 0.3918], ["Ga", 0.8333, 0.1667, 0.3918], ["N", 0.1667, 0.6667, 0.3776], ["N", 0.3333, 1.0, 0.3776], ["N", 0.1667, 0.1667, 0.3776], ["N", 0.3333, 0.5, 0.3776], ["N", 0.5, 0.8333, 0.3776], ["N", 0.5, 0.3333, 0.3776], ["N", 0.6667, 0.6667, 0.3776], ["N", 0.8333, 1.0, 0.3776], ["N", 0.6667, 0.1667, 0.3776], ["N", 0.8333, 0.5, 0.3776], ["N", 0.0, 0.8333, 0.3776], ["N", 1.0, 0.3333, 0.3776], ["H", 0.3333, 1.0, 0.355], ["H", 0.1667, 0.1667, 0.355], ["H", 0.3333, 0.5, 0.355], ["H", 0.5, 0.8333, 0.355], ["H", 0.6667, 0.6667, 0.355], ["H", 0.6667, 0.1667, 0.355], ["H", 0.8333, 0.5, 0.355], ["H", 0.0, 0.8333, 0.355], ["H", 1.0, 0.3333, 0.355], ["Ga", 0.0092, 0.5051, 0.9996], ["Ga", 0.1667, 0.8379, 0.0089], ["Ga", 0.9974, 0.0026, 0.998], ["Ga", 0.1605, 0.3306, 0.0007], ["Ga", 0.3379, 0.6804, 0.9997], ["Ga", 0.3257, 0.1657, 0.0016], ["Ga", 0.4895, 0.5014, 0.9996], ["Ga", 0.6637, 0.8386, 0.9995], ["Ga", 0.5012, 0.0089, 0.9999], ["Ga", 0.6704, 0.3409, 0.9992], ["Ga", 0.8259, 0.6667, 0.0], ["Ga", 0.8328, 0.1752, 0.998], ["N", 0.1691, 0.6724, 0.0153], ["N", 0.3334, 0.0036, 0.016], ["N", 0.1603, 0.1649, 0.0152], ["N", 0.3252, 0.5048, 0.0141], ["N", 0.502, 0.8429, 0.0147], ["N", 0.4979, 0.3362, 0.0129], ["N", 0.6602, 0.6686, 0.0142], ["N", 0.8324, 0.005, 0.0127], ["N", 0.6676, 0.1738, 0.0142], ["N", 0.8388, 0.5062, 0.0134], ["N", 0.9967, 0.8355, 0.0136], ["N", 0.9976, 0.3351, 0.0148], ["Ga", 0.1671, 0.665, 0.0588], ["Ga", 0.3358, 0.0022, 0.0591], ["Ga", 0.1654, 0.1663, 0.0579], ["Ga", 0.3322, 0.5004, 0.0573], ["Ga", 0.5006, 0.8345, 0.0576], ["Ga", 0.5006, 0.3343, 0.057], ["Ga", 0.6652, 0.6669, 0.0574], ["Ga", 0.8332, 0.0012, 0.0566], ["Ga", 0.6677, 0.1679, 0.0572], ["Ga", 0.8342, 0.5004, 0.057], ["Ga", 0.9974, 0.8339, 0.0582], ["Ga", 0.9993, 0.3327, 0.0576], ["N", 0.0, 0.5, 0.0718], ["N", 0.1667, 0.8333, 0.0718], ["N", 0.0, 0.0, 0.0718], ["N", 0.1667, 0.3333, 0.0718], ["N", 0.3333, 0.6667, 0.0718], ["N", 0.3333, 0.1667, 0.0718], ["N", 0.5, 0.5, 0.0718], ["N", 0.6667, 0.8333, 0.0718], ["N", 0.5, 0.0, 0.0718], ["N", 0.6667, 0.3333, 0.0718], ["N", 0.8333, 0.6667, 0.0718], ["N", 0.8333, 0.1667, 0.0718], ["Ga", 0.0, 0.5, 0.1152], ["Ga", 0.1667, 0.8333, 0.1152], ["Ga", 0.0, 0.0, 0.1152], ["Ga", 0.1667, 0.3333, 0.1152], ["Ga", 0.3333, 0.6667, 0.1152], ["Ga", 0.3333, 0.1667, 0.1152], ["Ga", 0.5, 0.5, 0.1152], ["Ga", 0.6667, 0.8333, 0.1152], ["Ga", 0.5, 0.0, 0.1152], ["Ga", 0.6667, 0.3333, 0.1152], ["Ga", 0.8333, 0.6667, 0.1152], ["Ga", 0.8333, 0.1667, 0.1152], ["N", 0.1667, 0.6667, 0.1294], ["N", 0.3333, 1.0, 0.1294], ["N", 0.1667, 0.1667, 0.1294], ["N", 0.3333, 0.5, 0.1294], ["N", 0.5, 0.8333, 0.1294], ["N", 0.5, 0.3333, 0.1294], ["N", 0.6667, 0.6667, 0.1294], ["N", 0.8333, 1.0, 0.1294], ["N", 0.6667, 0.1667, 0.1294], ["N", 0.8333, 0.5, 0.1294], ["N", 0.0, 0.8333, 0.1294], ["N", 1.0, 0.3333, 0.1294], ["Ga", 0.1667, 0.6667, 0.1728], ["Ga", 0.3333, 1.0, 0.1728], ["Ga", 0.1667, 0.1667, 0.1728], ["Ga", 0.3333, 0.5, 0.1728], ["Ga", 0.5, 0.8333, 0.1728], ["Ga", 0.5, 0.3333, 0.1728], ["Ga", 0.6667, 0.6667, 0.1728], ["Ga", 0.8333, 1.0, 0.1728], ["Ga", 0.6667, 0.1667, 0.1728], ["Ga", 0.8333, 0.5, 0.1728], ["Ga", 0.0, 0.8333, 0.1728], ["Ga", 1.0, 0.3333, 0.1728], ["N", 0.0, 0.5, 0.187], ["N", 0.1667, 0.8333, 0.187], ["N", 0.0, 0.0, 0.187], ["N", 0.1667, 0.3333, 0.187], ["N", 0.3333, 0.6667, 0.187], ["N", 0.3333, 0.1667, 0.187], ["N", 0.5, 0.5, 0.187], ["N", 0.6667, 0.8333, 0.187], ["N", 0.5, 0.0, 0.187], ["N", 0.6667, 0.3333, 0.187], ["N", 0.8333, 0.6667, 0.187], ["N", 0.8333, 0.1667, 0.187], ["Ga", 0.0, 0.5, 0.2304], ["Ga", 0.1667, 0.8333, 0.2304], ["Ga", 0.0, 0.0, 0.2304], ["Ga", 0.1667, 0.3333, 0.2304], ["Ga", 0.3333, 0.6667, 0.2304], ["Ga", 0.3333, 0.1667, 0.2304], ["Ga", 0.5, 0.5, 0.2304], ["Ga", 0.6667, 0.8333, 0.2304], ["Ga", 0.5, 0.0, 0.2304], ["Ga", 0.6667, 0.3333, 0.2304], ["Ga", 0.8333, 0.6667, 0.2304], ["Ga", 0.8333, 0.1667, 0.2304], ["N", 0.1667, 0.6667, 0.2446], ["N", 0.3333, 1.0, 0.2446], ["N", 0.1667, 0.1667, 0.2446], ["N", 0.3333, 0.5, 0.2446], ["N", 0.5, 0.8333, 0.2446], ["N", 0.5, 0.3333, 0.2446], ["N", 0.6667, 0.6667, 0.2446], ["N", 0.8333, 1.0, 0.2446], ["N", 0.6667, 0.1667, 0.2446], ["N", 0.8333, 0.5, 0.2446], ["N", 0.0, 0.8333, 0.2446], ["N", 1.0, 0.3333, 0.2446], ["H", 0.3333, 1.0, 0.2672], ["H", 0.1667, 0.1667, 0.2672], ["H", 0.3333, 0.5, 0.2672], ["H", 0.5, 0.8333, 0.2672], ["H", 0.6667, 0.6667, 0.2672], ["H", 0.6667, 0.1667, 0.2672], ["H", 0.8333, 0.5, 0.2672], ["H", 0.0, 0.8333, 0.2672], ["H", 1.0, 0.3333, 0.2672], ["O", 0.7165, 0.4993, 0.728], ["O", 0.0547, 0.5103, 0.9602], ["Lu", 0.2297, 0.2645, 0.8146], ["Lu", 0.6542, 0.5519, 0.6869], ["O", 0.9898, 0.1217, 0.898], ["Lu", 0.6288, 0.6656, 0.9364], ["O", 0.1576, 0.3107, 0.9602], ["Lu", 0.2572, 0.6252, 0.8677], ["O", 0.8317, 0.8462, 0.7856], ["O", 0.8105, 0.8223, 0.9069], ["O", 0.0053, 0.6439, 0.7133], ["Lu", 0.181, 0.6516, 0.688], ["O", 0.2947, 0.7288, 0.8228], ["O", 0.8426, 0.1793, 0.6642], ["O", 0.071, 0.1283, 0.778], ["O", 0.1127, 0.905, 0.8485], ["O", 0.3251, 0.1536, 0.663], ["O", 0.5226, 0.1513, 0.7179], ["O", 0.8999, 0.5871, 0.9098], ["Lu", 0.872, 0.0465, 0.8116], ["O", 0.4465, 0.7724, 0.7707], ["O", 0.3473, 0.7123, 0.9592], ["O", 0.4925, 0.1009, 0.9027], ["O", 0.6736, 0.3103, 0.7782], ["O", 0.375, 0.2979, 0.9114], ["Lu", 0.0032, 0.8258, 0.6914], ["O", 0.8691, 0.5993, 0.8219], ["Lu", 0.0948, 0.7347, 0.8227], ["Lu", 0.6546, 0.1311, 0.8716], ["Lu", 0.9609, 0.7881, 0.9277], ["O", 0.7021, 0.0041, 0.8436], ["O", 0.9329, 0.2616, 0.8221], ["O", 0.8366, 0.1933, 0.9571], ["Lu", 0.1563, 0.3106, 0.7465], ["O", 0.6651, 0.3732, 0.663], ["O", 0.6549, 0.966, 0.717], ["O", 0.8315, 0.6812, 0.6632], ["Lu", 0.2602, 0.5097, 0.9404], ["Lu", 0.6447, 0.1307, 0.7524], ["O", 0.5575, 0.7338, 0.8302], ["O", 0.7082, 0.0105, 0.7801], ["Ti", 0.8822, 0.49, 0.7339], ["Lu", 0.8619, 0.3968, 0.8074], ["O", 0.8376, 0.3134, 0.7172], ["Lu", 0.527, 0.4013, 0.7566], ["Lu", 0.4606, 0.8847, 0.928], ["O", 0.4684, 0.4728, 0.6619], ["O", 0.4796, 0.6468, 0.8998], ["Lu", 0.17, 0.1645, 0.9311], ["Lu", 0.4351, 0.4257, 0.873], ["Lu", 0.8224, 0.5028, 0.8673], ["Lu", 0.8275, 0.0238, 0.9328], ["Lu", 0.382, 0.6024, 0.8014], ["Ti", 0.0106, 0.981, 0.8683], ["Lu", 0.0278, 0.9316, 0.7604], ["Lu", 0.8456, 0.0028, 0.6911], ["Lu", 0.502, 0.2043, 0.8147], ["O", 0.0207, 0.1909, 0.7093], ["Lu", 0.7228, 0.6753, 0.8173], ["O", 0.8757, 0.8705, 0.7231], ["Lu", 0.0148, 0.3016, 0.8682], ["O", 0.6834, 0.3555, 0.9579], ["O", 0.1378, 0.4616, 0.7135], ["O", 0.6527, 0.968, 0.9027], ["O", 0.1281, 0.831, 0.7815], ["O", 0.4642, 0.0295, 0.8423], ["O", 0.0382, 0.5347, 0.8506], ["O", 0.6934, 0.31, 0.8417], ["O", 0.1715, 0.8263, 0.6642], ["O", 0.651, 0.5552, 0.8614], ["O", 0.4896, 0.033, 0.9603], ["Lu", 0.6726, 0.2087, 0.6832], ["O", 0.3502, 0.3469, 0.7272], ["O", 0.1631, 0.4538, 0.8988], ["O", 0.4599, 0.512, 0.9598], ["O", 0.1803, 0.9454, 0.7245], ["O", 0.5578, 0.6887, 0.7112], ["O", 0.6536, 0.8464, 0.958], ["O", 0.3669, 0.6901, 0.6634], ["O", 0.06, 0.1312, 0.8444], ["O", 0.2977, 0.1315, 0.9619], ["O", 0.5718, 0.5904, 0.7796], ["O", 0.2271, 0.4178, 0.7848], ["Ti", 0.013, 0.3335, 0.6871], ["O", 0.3698, 0.2322, 0.8478], ["Lu", 0.6597, 0.8115, 0.7541], ["Lu", 0.5223, 0.9119, 0.8127], ["O", 0.9886, 0.9886, 0.9567], ["O", 0.8069, 0.6768, 0.9601], ["O", 0.0109, 0.4796, 0.6628], ["O", 0.4603, 0.0279, 0.7803], ["O", 0.2946, 0.4562, 0.8441], ["Lu", 0.3455, 0.0071, 0.6914], ["Lu", 0.8734, 0.3979, 0.9349], ["Lu", 0.2967, 0.3074, 0.6826], ["O", 0.841, 0.3067, 0.8909], ["O", 0.307, 0.8132, 0.8917], ["O", 0.6628, 0.8557, 0.6631], ["O", 0.1233, 0.9751, 0.9025], ["O", 0.9947, 0.9841, 0.6637], ["Lu", 0.4868, 0.2159, 0.9385], ["O", 0.3579, 0.8218, 0.7118], ["Ti", 0.5182, 0.8068, 0.6916], ["O", 0.8501, 0.8694, 0.8472], ["Lu", 0.3095, 0.003, 0.8748], ["Lu", 0.6585, 0.8169, 0.8724], ["Lu", 0.3019, 0.8551, 0.757], ["O", 0.9665, 0.5073, 0.7681], ["O", 0.144, 0.3321, 0.6599], ["O", 0.5116, 0.0137, 0.6634], ["O", 0.3885, 0.2686, 0.7879]]}, "structure_after_r2scan": {"lattice_angstrom": [[9.567, 5.524, 0.0], [-9.567, 5.524, 0.0], [0.0, 0.0, 45.098]], "sites_fractional": [["Ga", 0.0005, 0.4972, 0.6223], ["Ga", 0.17, 0.8331, 0.6226], ["Ga", 0.0019, 0.0003, 0.6227], ["Ga", 0.1614, 0.332, 0.6196], ["Ga", 0.3399, 0.67, 0.6222], ["Ga", 0.3344, 0.1632, 0.6221], ["Ga", 0.4966, 0.4979, 0.6207], ["Ga", 0.6668, 0.8354, 0.622], ["Ga", 0.502, 0.0016, 0.6238], ["Ga", 0.6667, 0.3426, 0.6224], ["Ga", 0.8351, 0.6692, 0.6218], ["Ga", 0.835, 0.1677, 0.6226], ["N", 0.1693, 0.6658, 0.6088], ["N", 0.3352, 0.9984, 0.6081], ["N", 0.1682, 0.1662, 0.6079], ["N", 0.3313, 0.5004, 0.6075], ["N", 0.5026, 0.8374, 0.6077], ["N", 0.4979, 0.332, 0.6071], ["N", 0.6656, 0.6671, 0.6083], ["N", 0.8347, 0.0012, 0.6083], ["N", 0.6683, 0.1719, 0.6095], ["N", 0.837, 0.5034, 0.608], ["N", 0.0035, 0.8341, 0.6081], ["N", 0.9964, 0.3316, 0.6066], ["Ga", 0.1671, 0.6666, 0.5652], ["Ga", 0.3337, 0.9996, 0.5649], ["Ga", 0.1669, 0.166, 0.5647], ["Ga", 0.3331, 0.5005, 0.5643], ["Ga", 0.5004, 0.8343, 0.5647], ["Ga", 0.4996, 0.3327, 0.5643], ["Ga", 0.6667, 0.667, 0.5648], ["Ga", 0.8338, 0.0004, 0.5649], ["Ga", 0.6668, 0.1674, 0.5655], ["Ga", 0.834, 0.5004, 0.5648], ["Ga", 0.0008, 0.8336, 0.5649], ["Ga", 0.9989, 0.333, 0.564], ["N", 0.0, 0.5, 0.5504], ["N", 0.1667, 0.8333, 0.5504], ["N", 0.0, 0.0, 0.5504], ["N", 0.1667, 0.3333, 0.5504], ["N", 0.3333, 0.6667, 0.5504], ["N", 0.3333, 0.1667, 0.5504], ["N", 0.5, 0.5, 0.5504], ["N", 0.6667, 0.8333, 0.5504], ["N", 0.5, 0.0, 0.5504], ["N", 0.6667, 0.3333, 0.5504], ["N", 0.8333, 0.6667, 0.5504], ["N", 0.8333, 0.1667, 0.5504], ["Ga", 0.0, 0.5, 0.507], ["Ga", 0.1667, 0.8333, 0.507], ["Ga", 0.0, 0.0, 0.507], ["Ga", 0.1667, 0.3333, 0.507], ["Ga", 0.3333, 0.6667, 0.507], ["Ga", 0.3333, 0.1667, 0.507], ["Ga", 0.5, 0.5, 0.507], ["Ga", 0.6667, 0.8333, 0.507], ["Ga", 0.5, 0.0, 0.507], ["Ga", 0.6667, 0.3333, 0.507], ["Ga", 0.8333, 0.6667, 0.507], ["Ga", 0.8333, 0.1667, 0.507], ["N", 0.1667, 0.6667, 0.4928], ["N", 0.3333, 1.0, 0.4928], ["N", 0.1667, 0.1667, 0.4928], ["N", 0.3333, 0.5, 0.4928], ["N", 0.5, 0.8333, 0.4928], ["N", 0.5, 0.3333, 0.4928], ["N", 0.6667, 0.6667, 0.4928], ["N", 0.8333, 1.0, 0.4928], ["N", 0.6667, 0.1667, 0.4928], ["N", 0.8333, 0.5, 0.4928], ["N", 0.0, 0.8333, 0.4928], ["N", 1.0, 0.3333, 0.4928], ["Ga", 0.1667, 0.6667, 0.4494], ["Ga", 0.3333, 1.0, 0.4494], ["Ga", 0.1667, 0.1667, 0.4494], ["Ga", 0.3333, 0.5, 0.4494], ["Ga", 0.5, 0.8333, 0.4494], ["Ga", 0.5, 0.3333, 0.4494], ["Ga", 0.6667, 0.6667, 0.4494], ["Ga", 0.8333, 1.0, 0.4494], ["Ga", 0.6667, 0.1667, 0.4494], ["Ga", 0.8333, 0.5, 0.4494], ["Ga", 0.0, 0.8333, 0.4494], ["Ga", 1.0, 0.3333, 0.4494], ["N", 0.0, 0.5, 0.4352], ["N", 0.1667, 0.8333, 0.4352], ["N", 0.0, 0.0, 0.4352], ["N", 0.1667, 0.3333, 0.4352], ["N", 0.3333, 0.6667, 0.4352], ["N", 0.3333, 0.1667, 0.4352], ["N", 0.5, 0.5, 0.4352], ["N", 0.6667, 0.8333, 0.4352], ["N", 0.5, 0.0, 0.4352], ["N", 0.6667, 0.3333, 0.4352], ["N", 0.8333, 0.6667, 0.4352], ["N", 0.8333, 0.1667, 0.4352], ["Ga", 0.0, 0.5, 0.3918], ["Ga", 0.1667, 0.8333, 0.3918], ["Ga", 0.0, 0.0, 0.3918], ["Ga", 0.1667, 0.3333, 0.3918], ["Ga", 0.3333, 0.6667, 0.3918], ["Ga", 0.3333, 0.1667, 0.3918], ["Ga", 0.5, 0.5, 0.3918], ["Ga", 0.6667, 0.8333, 0.3918], ["Ga", 0.5, 0.0, 0.3918], ["Ga", 0.6667, 0.3333, 0.3918], ["Ga", 0.8333, 0.6667, 0.3918], ["Ga", 0.8333, 0.1667, 0.3918], ["N", 0.1667, 0.6667, 0.3776], ["N", 0.3333, 1.0, 0.3776], ["N", 0.1667, 0.1667, 0.3776], ["N", 0.3333, 0.5, 0.3776], ["N", 0.5, 0.8333, 0.3776], ["N", 0.5, 0.3333, 0.3776], ["N", 0.6667, 0.6667, 0.3776], ["N", 0.8333, 1.0, 0.3776], ["N", 0.6667, 0.1667, 0.3776], ["N", 0.8333, 0.5, 0.3776], ["N", 0.0, 0.8333, 0.3776], ["N", 1.0, 0.3333, 0.3776], ["H", 0.3333, 1.0, 0.355], ["H", 0.1667, 0.1667, 0.355], ["H", 0.3333, 0.5, 0.355], ["H", 0.5, 0.8333, 0.355], ["H", 0.6667, 0.6667, 0.355], ["H", 0.6667, 0.1667, 0.355], ["H", 0.8333, 0.5, 0.355], ["H", 0.0, 0.8333, 0.355], ["H", 1.0, 0.3333, 0.355], ["Ga", 0.0037, 0.5083, 0.998], ["Ga", 0.1699, 0.8361, 0.0084], ["Ga", 0.9975, 0.9999, 0.9994], ["Ga", 0.1639, 0.3291, 0.9986], ["Ga", 0.3364, 0.6666, 0.9973], ["Ga", 0.3257, 0.161, 0.0018], ["Ga", 0.4969, 0.4966, 0.0003], ["Ga", 0.665, 0.832, 0.9993], ["Ga", 0.5, 0.9999, 0.9997], ["Ga", 0.6679, 0.3335, 0.9992], ["Ga", 0.8326, 0.6652, 0.0008], ["Ga", 0.8337, 0.1696, 0.9987], ["N", 0.1714, 0.6686, 0.014], ["N", 0.3362, 0.0007, 0.0164], ["N", 0.1618, 0.1643, 0.0151], ["N", 0.3303, 0.4987, 0.0135], ["N", 0.4991, 0.8322, 0.0136], ["N", 0.4983, 0.3295, 0.0136], ["N", 0.6656, 0.6658, 0.0142], ["N", 0.8309, 0.0004, 0.0136], ["N", 0.6667, 0.1668, 0.0139], ["N", 0.8337, 0.4995, 0.0142], ["N", 0.0004, 0.834, 0.0145], ["N", 0.0009, 0.338, 0.0128], ["Ga", 0.1675, 0.6644, 0.0579], ["Ga", 0.3359, 0.0019, 0.0591], ["Ga", 0.1657, 0.1669, 0.0577], ["Ga", 0.3325, 0.4997, 0.0568], ["Ga", 0.4998, 0.8329, 0.0569], ["Ga", 0.5006, 0.3333, 0.0572], ["Ga", 0.6661, 0.6668, 0.0573], ["Ga", 0.8325, 0.0004, 0.0569], ["Ga", 0.6672, 0.1669, 0.057], ["Ga", 0.8333, 0.4993, 0.0572], ["Ga", 0.9983, 0.8339, 0.0584], ["Ga", 0.0002, 0.3337, 0.0564], ["N", 0.0, 0.5, 0.0718], ["N", 0.1667, 0.8333, 0.0718], ["N", 0.0, 0.0, 0.0718], ["N", 0.1667, 0.3333, 0.0718], ["N", 0.3333, 0.6667, 0.0718], ["N", 0.3333, 0.1667, 0.0718], ["N", 0.5, 0.5, 0.0718], ["N", 0.6667, 0.8333, 0.0718], ["N", 0.5, 0.0, 0.0718], ["N", 0.6667, 0.3333, 0.0718], ["N", 0.8333, 0.6667, 0.0718], ["N", 0.8333, 0.1667, 0.0718], ["Ga", 0.0, 0.5, 0.1152], ["Ga", 0.1667, 0.8333, 0.1152], ["Ga", 0.0, 0.0, 0.1152], ["Ga", 0.1667, 0.3333, 0.1152], ["Ga", 0.3333, 0.6667, 0.1152], ["Ga", 0.3333, 0.1667, 0.1152], ["Ga", 0.5, 0.5, 0.1152], ["Ga", 0.6667, 0.8333, 0.1152], ["Ga", 0.5, 0.0, 0.1152], ["Ga", 0.6667, 0.3333, 0.1152], ["Ga", 0.8333, 0.6667, 0.1152], ["Ga", 0.8333, 0.1667, 0.1152], ["N", 0.1667, 0.6667, 0.1294], ["N", 0.3333, 1.0, 0.1294], ["N", 0.1667, 0.1667, 0.1294], ["N", 0.3333, 0.5, 0.1294], ["N", 0.5, 0.8333, 0.1294], ["N", 0.5, 0.3333, 0.1294], ["N", 0.6667, 0.6667, 0.1294], ["N", 0.8333, 1.0, 0.1294], ["N", 0.6667, 0.1667, 0.1294], ["N", 0.8333, 0.5, 0.1294], ["N", 0.0, 0.8333, 0.1294], ["N", 1.0, 0.3333, 0.1294], ["Ga", 0.1667, 0.6667, 0.1728], ["Ga", 0.3333, 1.0, 0.1728], ["Ga", 0.1667, 0.1667, 0.1728], ["Ga", 0.3333, 0.5, 0.1728], ["Ga", 0.5, 0.8333, 0.1728], ["Ga", 0.5, 0.3333, 0.1728], ["Ga", 0.6667, 0.6667, 0.1728], ["Ga", 0.8333, 1.0, 0.1728], ["Ga", 0.6667, 0.1667, 0.1728], ["Ga", 0.8333, 0.5, 0.1728], ["Ga", 0.0, 0.8333, 0.1728], ["Ga", 1.0, 0.3333, 0.1728], ["N", 0.0, 0.5, 0.187], ["N", 0.1667, 0.8333, 0.187], ["N", 0.0, 0.0, 0.187], ["N", 0.1667, 0.3333, 0.187], ["N", 0.3333, 0.6667, 0.187], ["N", 0.3333, 0.1667, 0.187], ["N", 0.5, 0.5, 0.187], ["N", 0.6667, 0.8333, 0.187], ["N", 0.5, 0.0, 0.187], ["N", 0.6667, 0.3333, 0.187], ["N", 0.8333, 0.6667, 0.187], ["N", 0.8333, 0.1667, 0.187], ["Ga", 0.0, 0.5, 0.2304], ["Ga", 0.1667, 0.8333, 0.2304], ["Ga", 0.0, 0.0, 0.2304], ["Ga", 0.1667, 0.3333, 0.2304], ["Ga", 0.3333, 0.6667, 0.2304], ["Ga", 0.3333, 0.1667, 0.2304], ["Ga", 0.5, 0.5, 0.2304], ["Ga", 0.6667, 0.8333, 0.2304], ["Ga", 0.5, 0.0, 0.2304], ["Ga", 0.6667, 0.3333, 0.2304], ["Ga", 0.8333, 0.6667, 0.2304], ["Ga", 0.8333, 0.1667, 0.2304], ["N", 0.1667, 0.6667, 0.2446], ["N", 0.3333, 1.0, 0.2446], ["N", 0.1667, 0.1667, 0.2446], ["N", 0.3333, 0.5, 0.2446], ["N", 0.5, 0.8333, 0.2446], ["N", 0.5, 0.3333, 0.2446], ["N", 0.6667, 0.6667, 0.2446], ["N", 0.8333, 1.0, 0.2446], ["N", 0.6667, 0.1667, 0.2446], ["N", 0.8333, 0.5, 0.2446], ["N", 0.0, 0.8333, 0.2446], ["N", 1.0, 0.3333, 0.2446], ["H", 0.3333, 1.0, 0.2672], ["H", 0.1667, 0.1667, 0.2672], ["H", 0.3333, 0.5, 0.2672], ["H", 0.5, 0.8333, 0.2672], ["H", 0.6667, 0.6667, 0.2672], ["H", 0.6667, 0.1667, 0.2672], ["H", 0.8333, 0.5, 0.2672], ["H", 0.0, 0.8333, 0.2672], ["H", 1.0, 0.3333, 0.2672], ["O", 0.722, 0.4861, 0.7285], ["O", 0.0107, 0.5467, 0.9582], ["Lu", 0.2171, 0.2143, 0.8154], ["Lu", 0.6592, 0.5502, 0.6881], ["O", 0.9859, 0.0913, 0.8996], ["Lu", 0.6623, 0.6557, 0.9361], ["O", 0.1721, 0.3096, 0.9584], ["Lu", 0.2484, 0.5844, 0.8627], ["O", 0.8235, 0.8014, 0.7844], ["O", 0.8378, 0.799, 0.9034], ["O", 0.0188, 0.655, 0.716], ["Lu", 0.1833, 0.6512, 0.688], ["O", 0.2794, 0.6838, 0.8157], ["O", 0.8388, 0.1724, 0.6644], ["O", 0.0645, 0.0762, 0.7797], ["O", 0.0903, 0.8394, 0.8524], ["O", 0.3286, 0.1523, 0.6632], ["O", 0.5294, 0.1575, 0.7204], ["O", 0.8614, 0.5358, 0.9074], ["Lu", 0.8687, 0.9998, 0.8122], ["O", 0.4549, 0.7264, 0.77], ["O", 0.3433, 0.6652, 0.9561], ["O", 0.482, 0.0641, 0.902], ["O", 0.6632, 0.2572, 0.7783], ["O", 0.3692, 0.2842, 0.9131], ["Lu", 0.0041, 0.8265, 0.6891], ["O", 0.8562, 0.5476, 0.8195], ["Lu", 0.0779, 0.6888, 0.8205], ["Lu", 0.647, 0.0878, 0.8713], ["Lu", 0.9834, 0.7266, 0.9273], ["O", 0.6968, 0.961, 0.8437], ["O", 0.9357, 0.2199, 0.8223], ["O", 0.8372, 0.1797, 0.9576], ["Lu", 0.1612, 0.2416, 0.747], ["O", 0.6657, 0.3702, 0.6631], ["O", 0.6512, 0.9482, 0.7173], ["O", 0.8308, 0.6739, 0.6626], ["Lu", 0.3195, 0.4812, 0.933], ["Lu", 0.6179, 0.0736, 0.7526], ["O", 0.5396, 0.684, 0.8312], ["O", 0.7028, 0.9703, 0.7805], ["Ti", 0.8926, 0.4889, 0.7333], ["Lu", 0.8566, 0.3466, 0.8049], ["O", 0.8584, 0.3279, 0.7132], ["Lu", 0.5286, 0.3434, 0.7542], ["Lu", 0.4538, 0.85, 0.9272], ["O", 0.4786, 0.4778, 0.6613], ["O", 0.4992, 0.6048, 0.9005], ["Lu", 0.1592, 0.1335, 0.9313], ["Lu", 0.4309, 0.3864, 0.8711], ["Lu", 0.8106, 0.4536, 0.8642], ["Lu", 0.8257, 0.009, 0.9333], ["Lu", 0.3832, 0.5453, 0.7977], ["Ti", 0.9911, 0.9221, 0.8718], ["Lu", 0.0186, 0.8859, 0.7586], ["Lu", 0.8436, 0.9994, 0.6911], ["Lu", 0.4916, 0.1556, 0.8143], ["O", 0.0086, 0.1838, 0.7121], ["Lu", 0.7148, 0.6282, 0.8156], ["O", 0.8594, 0.8445, 0.7213], ["Lu", 0.0116, 0.259, 0.8687], ["O", 0.6723, 0.3274, 0.9577], ["O", 0.1574, 0.4659, 0.7112], ["O", 0.6455, 0.9262, 0.9026], ["O", 0.1232, 0.7954, 0.7802], ["O", 0.4558, 0.9808, 0.8419], ["O", 0.0326, 0.4973, 0.8499], ["O", 0.6877, 0.26, 0.84], ["O", 0.1768, 0.8279, 0.6643], ["O", 0.642, 0.5033, 0.858], ["O", 0.4785, 0.9996, 0.9597], ["Lu", 0.6764, 0.2108, 0.6841], ["O", 0.3605, 0.3174, 0.7257], ["O", 0.1808, 0.4204, 0.8949], ["O", 0.4966, 0.498, 0.9599], ["O", 0.1628, 0.9669, 0.7209], ["O", 0.5529, 0.6709, 0.7097], ["O", 0.6599, 0.8266, 0.9578], ["O", 0.3675, 0.6906, 0.6632], ["O", 0.0516, 0.0778, 0.8468], ["O", 0.2951, 0.1121, 0.9628], ["O", 0.5663, 0.538, 0.7788], ["O", 0.2108, 0.3663, 0.7827], ["Ti", 0.0196, 0.3347, 0.6892], ["O", 0.3594, 0.1806, 0.8486], ["Lu", 0.6634, 0.7785, 0.7524], ["Lu", 0.5187, 0.8633, 0.8129], ["O", 0.9841, 0.9941, 0.9591], ["O", 0.8371, 0.6792, 0.9606], ["O", 0.019, 0.4812, 0.6627], ["O", 0.4432, 0.9716, 0.7803], ["O", 0.2932, 0.4134, 0.8409], ["Lu", 0.3445, 0.0084, 0.695], ["Lu", 0.8609, 0.3689, 0.9347], ["Lu", 0.3066, 0.3131, 0.6813], ["O", 0.8358, 0.2659, 0.891], ["O", 0.3033, 0.7685, 0.8901], ["O", 0.6614, 0.8495, 0.663], ["O", 0.1279, 0.9399, 0.9053], ["O", 0.9885, 0.9805, 0.663], ["Lu", 0.4774, 0.1846, 0.9377], ["O", 0.3553, 0.8166, 0.7149], ["Ti", 0.518, 0.7949, 0.6915], ["O", 0.8396, 0.8213, 0.8452], ["Lu", 0.2994, 0.9602, 0.8737], ["Lu", 0.6576, 0.7768, 0.8716], ["Lu", 0.2918, 0.7776, 0.7618], ["O", 0.9623, 0.485, 0.7686], ["O", 0.1387, 0.3151, 0.6602], ["O", 0.5098, 0.0163, 0.6646], ["O", 0.38, 0.2266, 0.7875]]}, "definitions": "The barrier for holes is the channel's valence edge less the insulator's, and that for electrons is the insulator's conduction edge less the channel's. By our own rule, the glass's valence edge passes over one filled level for every 20 anions, which in oxides usually puts it 0.2 to 0.7 eV under the highest, and with nitrogen can put it further. Its conduction edge passes over up to as many empty levels that are spread over fewer than ten atoms.", "run_times": ["r²SCAN and HSE06 on the channel's crystal (4 atoms): 11 s on 16 vCPUs (Intel Xeon).", "melt, quench and vibrations of the glass with PET-MAD, 6 runs (102 atoms): 1,221 to 1,552 s each on 4 vCPUs (AMD EPYC, Intel Xeon).", "r²SCAN relaxation of the glass in the DFT code, 6 runs (102 atoms): 172 to 1,055 s each on 16 vCPUs (AMD EPYC, Intel Xeon).", "levels of the glass in the DFT code, once with HSE06 and twice with dielectric-dependent PBE0, 6 runs (102 atoms): 502 to 1,461 s each on 16 vCPUs (AMD EPYC, Intel Xeon).", "melt and quench of the insulator on the channel with PET-MAD, 10 runs (279 atoms): 645 to 2,019 s each on 16 vCPUs (AMD EPYC, Intel Xeon).", "r²SCAN relaxation of the stack in the DFT code, 10 runs (369 atoms): 510 to 1,086 s each on 16 vCPUs (AMD EPYC, Intel Xeon)."]}